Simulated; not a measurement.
{"formula": "BaLa2F8", "space_group": "P4/mmm", "property": "relaxed structure and formation energy", "method": {"name": "r²SCAN", "program": "dft", "known_error": "On oxides and halides in our tests, it missed measured formation enthalpies by 0.07 eV per atom and volumes by 1% on average. Its competing phases and elements may have used any of our builds. Put on one zero, their energies agreed within 0.13 meV per atom in nine of ten, but about one magnetic run in fifty ended in another state."}, "notes": ["A learned potential took the relaxation's first steps, and DFT finished it. No distortion of lower symmetry was looked for, except any that an order of spins or orbitals brings, so the crystal may be unstable against one.", "The hull is built from a list of measured and predicted phases of these elements, in the same method. Most of those were relaxed by a learned potential and then loosely by DFT, which in a few left the potential's cell as it was.", "The formation energy is relative to bcc Ba, double hcp La and F₂ molecules.", "The gap of a halide in r²SCAN is typically 25 to 35% too narrow, by our tests."], "structure": {"cell": {"a": 5.757, "c": 6.302}, "sites": [["Ba", "1a", 0, 0, 0], ["La", "2e", 0, 0.5, 0.5], ["F", "8r", 0.2419, 0.2419, 0.288]], "relaxed_in": "r²SCAN", "before_relaxation": {"source": "a calculated one from the Alexandria database", "space_group": "P4/mmm", "cell": {"a": 5.785, "c": 6.365}, "sites": [["Ba", "1a", 0, 0, 0], ["La", "2e", 0, 0.5, 0.5], ["F", "8r", 0.2425, 0.2425, 0.2894]]}}, "values": {"formation_energy_eV_per_atom": -4.325, "energy_above_hull_meV_per_atom": 102, "cohesive_energy_eV_per_atom": 5.86, "band_gap_eV": 7.05, "gap_is_direct": false, "least_direct_gap_eV": 7.07, "density_g_per_cm3": 4.51, "volume_Å3_per_atom": 18.98, "magnetic_order": "none", "dimensions_of_bonding": 3, "is_polar": false, "nearest_neighbours_Å": {"La–F": 2.44, "Ba–F": 2.68}, "neighbours": {"Ba": "8 F at 2.68 Å [distorted BaF₈ cube]", "La": "8 F at 2.44 Å [LaF₈ cube]", "F": "2 La at 2.44 Å and 1 Ba at 2.68 Å"}, "lowest_mixture_of_other_formulas": [{"formula": "Ba4La3F17", "space_group": "P1", "share_of_atoms": 0.545, "formation_energy_eV_per_atom": -4.361, "structure_is_by_analogy": true}, {"formula": "LaF3", "space_group": "P-3c1", "share_of_atoms": 0.455, "formation_energy_eV_per_atom": -4.508, "structure_is_from": "the Materials Project"}], "energy_above_that_mixture_meV_per_atom": 102}, "notes_on_the_results": {"notes": ["Through its 8 F, Ba shares edges with 8 La. Through its 8 F, La shares edges with 4 Ba and 4 La.", "Another structure of this formula, one built by analogy with a form of BaY₂F₈, in space group C2/m, lies 64 meV per atom below the crystal. That structure has a formation energy of −4.389 eV per atom and 16.0 Å³ per atom, and is listed with 11 atoms in its primitive cell. On its own mesh of k-points, that structure's gap is 7.3 eV in r²SCAN.", "No moments survive from a start with parallel spins.", "The band gap is indirect, from Γ to Z. The least direct gap lies at Z."]}, "run_times": {"relaxation_and_ground_state": ["The learned potential PET-MAD, first guess at the structure, which DFT may not use (11 atoms): 14 s on 4 vCPUs (AMD EPYC).", "r²SCAN single point, 2 runs (11 atoms): 9 s (192 k-points) and 10 s (48 k-points, spin-polarised) on 4 vCPUs (AMD EPYC).", "r²SCAN relaxation (11 atoms, 48 k-points, 4 steps): 12 s on 4 vCPUs (AMD EPYC).", "r²SCAN single point with band energies, 3 runs (11 atoms, 48 k-points): from 8 s (bands at 11 k-points) to 23 s (bands at 55 k-points) on 4 vCPUs (AMD EPYC), summing to 43 s.", "Together these used 5.9 vCPU-minutes."]}}